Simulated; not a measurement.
{"formula": "Cd4ZnO5", "space_group": "R3m", "property": "Seebeck coefficient against doping and temperature", "of": {"carriers": "electrons"}, "method": {"name": "Boltzmann equation at a constant relaxation time, on r²SCAN's bands with spin–orbit coupling", "program": "The DFT code and BoltzTraP2 26.3.1", "known_error": "In our tests on six undoped semimetals at 300 K, it had the wrong sign in four, and missed the measured coefficients by 9 to 177 μV/K. In later tests with the DFT code on ScAs and WSi₂, whose bands overlap by over 1 eV, it had the right signs, and missed their small coefficients by up to 7 μV/K. In our tests on 18 doped crystals with gaps under 1 eV in r²SCAN, it missed 76 measured coefficients by 24 μV/K in the median, and nine in ten by under 100. Our checks add no k-points between the lines that a note describes, so a value can occasionally be off by several times what they show, above all where many bands cross near an edge, as in a supercell."}, "notes": ["The undoped values hang on the gap, and the coefficient above all on the assumption that electrons and holes have the same relaxation time.", "Each mass is that of one parabolic band with as many electrons and the same conductivity or Seebeck coefficient. Those are of the electrons alone, and count the undoped crystal's own among them.", "The values without an axis are for grains of all orientations side by side.", "While one sign of carrier conducts, the coefficient depends on how the relaxation time changes with energy, and not on its length. The second set of values has scattering in proportion to the density of states, which in doped crystals missed measurements by more, nearly always falling short, and sometimes had the wrong sign.", "Doping only moves the Fermi level in the static crystal's bands, which is crude at 10²¹ per cm³. Phonon drag and polarons are left out, and whether the crystal can be so doped or so heated isn't calculated.", "The remaining notes are on the crystal's structure and ground state.", "The gap of an oxide of Zn, Cd, In or tetravalent Sn in r²SCAN is often half the real one."], "caution": "Some of these results are doubtful; see the notes after them.", "structure": {"cell": {"a": 3.489, "c": 43.648}, "sites": [["Cd", "3a", 0, 0, 0], ["Cd", "3a", 0, 0, 0.1951], ["Cd", "3a", 0, 0, 0.4025], ["Cd", "3a", 0, 0, 0.5975], ["Zn", "3a", 0, 0, 0.7985], ["O", "3a", 0, 0, 0.0499], ["O", "3a", 0, 0, 0.245], ["O", "3a", 0, 0, 0.4529], ["O", "3a", 0, 0, 0.6475], ["O", "3a", 0, 0, 0.8428]], "relaxed_in": "r²SCAN", "starting_structure": "a calculated one from the Alexandria database"}, "values": {"net_doping_per_cm3": [1e+18, 1e+19, 1e+20, 1e+21], "seebeck_coefficient_microvolt_per_K": {"300 K": [-144, -62, -26, null], "600 K": [-121, -110, -51, null], "900 K": [-106, -110, -73, null]}, "seebeck_coefficient_with_scattering_by_density_of_states_microvolt_per_K": {"300 K": [-77, -11, -3, null], "600 K": [-61, -34, -5, null], "900 K": [-50, -42, -9, null]}, "seebeck_coefficient_by_axis_microvolt_per_K": {"a": {"300 K": [-141, -61, -26, null], "600 K": [-111, -107, -51, null], "900 K": [-95, -103, -76, null]}, "c": {"300 K": [-152, -64, -26, null], "600 K": [-141, -116, -49, null], "900 K": [-127, -123, -69, null]}}, "conductivity_over_relaxation_time_1e18_per_ohm_m_s": {"300 K": [0.37, 2.1, 11, null], "600 K": [1.2, 2.1, 11, null], "900 K": [2.8, 3.2, 10, null]}, "conductivity_over_relaxation_time_by_axis_1e18_per_ohm_m_s": {"a": {"300 K": [0.38, 2.0, 10, null], "600 K": [1.3, 2.1, 10, null], "900 K": [2.8, 3.2, 10, null]}, "c": {"300 K": [0.36, 2.1, 11, null], "600 K": [1.2, 2.1, 11, null], "900 K": [2.8, 3.3, 10, null]}}, "undoped_seebeck_coefficient_microvolt_per_K": {"300 K": -173, "600 K": -120, "900 K": -105}, "undoped_seebeck_coefficient_with_scattering_by_density_of_states_microvolt_per_K": {"300 K": -125, "600 K": -65, "900 K": -51}, "undoped_seebeck_coefficient_by_axis_microvolt_per_K": {"a": {"300 K": -163, "600 K": -109, "900 K": -94}, "c": {"300 K": -197, "600 K": -143, "900 K": -127}}, "undoped_conductivity_over_relaxation_time_1e18_per_ohm_m_s": {"300 K": 0.19, "600 K": 1.2, "900 K": 2.7}, "undoped_conductivity_over_relaxation_time_by_axis_1e18_per_ohm_m_s": {"a": {"300 K": 0.2, "600 K": 1.2, "900 K": 2.7}, "c": {"300 K": 0.18, "600 K": 1.1, "900 K": 2.7}}, "undoped_carriers_of_each_sign_per_cm3": {"300 K": 5.4e+17, "600 K": 5.3e+18, "900 K": 1.7e+19}, "fermi_level_above_the_conduction_band_bottom_eV": {"300 K": [0.05, 0.18, 0.5, null], "600 K": [0.11, 0.17, 0.49, null], "900 K": [0.18, 0.21, 0.47, null]}, "conductivity_mass_in_electron_masses": {"300 K": [0.088, 0.14, 0.26, null], "600 K": [0.14, 0.15, 0.27, null], "900 K": [0.18, 0.19, 0.28, null]}, "seebeck_mass_in_electron_masses": {"300 K": [0.067, 0.098, 0.18, null], "600 K": [0.096, 0.11, 0.18, null], "900 K": [0.13, 0.13, 0.18, null]}, "highest_power_factor_over_relaxation_time_1e10_W_per_m_K2_s": {"300 K": 0.83, "600 K": 2.8, "900 K": 5.6}, "doping_at_that_power_factor_per_cm3": {"300 K": 3e+18, "600 K": 4e+19, "900 K": 7e+19}, "seebeck_coefficient_at_that_power_factor_microvolt_per_K": {"300 K": -108, "600 K": -73, "900 K": -84}, "with_a_coefficient_of_at_least_100_microvolt_per_K": {"highest_power_factor_over_relaxation_time_1e10_W_per_m_K2_s": {"600 K": 2.7, "900 K": 5.3}, "doping_at_that_power_factor_per_cm3": {"600 K": 1e+19, "900 K": 4e+19}, "seebeck_coefficient_at_that_power_factor_microvolt_per_K": {"600 K": -100, "900 K": -101}}, "gap_of_these_bands_eV": 0.12}, "ground_state": {"method": "r²SCAN", "program": "dft", "energy_above_hull_meV_per_atom": 110, "magnetic_order": "none"}, "notes_on_the_results": {"notes": ["The undoped crystal's own electrons and holes change the coefficient by 10 μV/K or more up to 10¹⁸ per cm³ at 300 K, up to 10¹⁹ at 600 K and up to 10¹⁹ at 900 K, and the second set's often at heavier doping and lower temperature too. Those values hang on the gap, and on giving electrons and holes the same relaxation time. r²SCAN usually makes a gap too narrow. HSE06 gives these bands a gap of 1.08 eV.", "The bands have a gap of 0.12 eV, against a gap of 0.13 eV without spin–orbit coupling. A narrow gap or an overlap can change much with the method, and these results with it.", "The sums count the calculated bands' states within 1.2 eV of the band edges, with BoltzTraP2's limit on the Fermi function's argument (fd._FD_XMAX) set to 60. For the second set, our script finds the mean squared velocity at each energy in bins of 0.005 meV, on up to eight randomly shifted k-meshes.", "BoltzTraP2 interpolated the bands from 364 k-points that symmetry leaves distinct, and misses further points near the edges by about 1 meV. The crystal's lattice planes lie up to 14.5 Å apart, so each k-point near a band edge was put on a line of 16 across the zone, at right angles to those planes. As a check, the sums were repeated with lines of half as many, and with a Fourier series that is smoother from one line to the next, and on a coarser mesh of the interpolated bands, each time with other random shifts. That changes the given tables of Seebeck coefficients and conductivities by 1% or less, with a coefficient's size taken as at least 86 μV/K and at most 500.", "A null Seebeck coefficient at one doping is where the Fermi level would lie over 0.5 eV beyond the gap, which wasn't calculated.", "The highest power factor is sought among the dopings of 10¹⁷ to 10²¹ per cm³ that give the coefficient the carriers' own sign, and leave the Fermi level within 0.5 eV of the gap. At 600 and 900 K its coefficient is under 100 μV/K in size, so the carriers' own conduction of heat would leave a poor thermoelectric."]}, "run_times": {"this_property": ["r²SCAN+SOC single point with band energies, 4 runs (10 atoms, 169 k-points): from 11 s (bands at 3 k-points) to 14 s (bands at 42 k-points) on 16 vCPUs (AMD EPYC), summing to 52 s.", "r²SCAN+SOC single point with band energies, 2 runs (10 atoms, 169 k-points): 2.5 min (bands at 148 k-points) and 3.3 min (bands at 147 k-points) on 4 vCPUs (Intel Xeon).", "BoltzTraP2, band interpolation and Boltzmann transport, 4 runs (10 atoms, 28 bands): from 61 s to 3.0 min (both of those: 364 irreducible k-points) on 4 vCPUs (AMD EPYC), summing to 6.5 min.", "Together these used 63 vCPU-minutes."]}}